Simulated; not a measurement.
{"formula": "Ba2AlSe4", "space_group": "P2_1/c", "property": "electric field gradients and quadrupole couplings", "method": {"name": "r²SCAN+rVV10", "program": "dft", "known_error": "In our tests on 74 crystals, 83 quadrupole couplings of various elements lay typically 10% from the measured ones, and within 25% four times in five, though small ones can be far off."}, "notes": ["The gradients are for atoms at rest. Vzz is the tensor's principal value of largest size. A coupling is the size of eQVzz/h, for the isotope's tabulated quadrupole moment Q (Stone, IAEA, INDC(NDS)-0833, 2021). A site's number counts its element's sites in the structure's order.", "The remaining notes are on the crystal's structure and ground state.", "The gap in r²SCAN+rVV10 is typically 20 to 30% too narrow, by our tests."], "caution": "Some of these results are doubtful; see the notes after them.", "structure": {"cell": {"a": 13.246, "b": 6.435, "c": 20.542, "beta": 104.23}, "sites": [["Ba", "4e", 0.0269, 0.2309, 0.1879], ["Ba", "4e", 0.1176, 0.2353, 0.4612], ["Ba", "4e", 0.3532, 0.7424, 0.4512], ["Ba", "4e", 0.3952, 0.2342, 0.2867], ["Al", "4e", 0.1958, 0.6836, 0.6001], ["Al", "4e", 0.384, 0.1794, 0.5983], ["Se", "4e", 0.0823, 0.7254, 0.166], ["Se", "4e", 0.1094, 0.7336, 0.4834], ["Se", "4e", 0.1878, 0.0476, 0.3258], ["Se", "4e", 0.1881, 0.0807, 0.825], ["Se", "4e", 0.2294, 0.1844, 0.126], ["Se", "4e", 0.3695, 0.689, 0.1162], ["Se", "4e", 0.3848, 0.2451, 0.4859], ["Se", "4e", 0.4601, 0.7336, 0.3224]], "relaxed_in": "r²SCAN+rVV10", "starting_structure": "a guess, made by putting other elements into another crystal's structure, and relaxing or resizing it with learned potentials"}, "values": {"sites": {"Ba1": {"Vzz_1e21_V_per_m2": -5.41, "asymmetry": 0.85, "isotope": "137Ba", "quadrupole_coupling_size_MHz": 30.9, "highest_NQR_line_MHz": 17.2}, "Ba2": {"Vzz_1e21_V_per_m2": 3.17, "asymmetry": 0.65, "isotope": "137Ba", "quadrupole_coupling_size_MHz": 18.1, "highest_NQR_line_MHz": 9.66}, "Ba3": {"Vzz_1e21_V_per_m2": 3.28, "asymmetry": 0.11, "isotope": "137Ba", "quadrupole_coupling_size_MHz": 18.7, "highest_NQR_line_MHz": 9.39}, "Ba4": {"Vzz_1e21_V_per_m2": 8.21, "asymmetry": 0.82, "isotope": "137Ba", "quadrupole_coupling_size_MHz": 46.9, "highest_NQR_line_MHz": 25.9}, "Al1": {"Vzz_1e21_V_per_m2": -1.7, "asymmetry": 0.66, "Vzz_axis": "at 13° to its shortest bond (to Se)", "isotope": "27Al", "quadrupole_coupling_size_MHz": 6.04, "highest_NQR_line_MHz": 1.69}, "Al2": {"Vzz_1e21_V_per_m2": 1.44, "asymmetry": 0.86, "Vzz_axis": "at 86° to its shortest bond (to Se)", "isotope": "27Al", "quadrupole_coupling_size_MHz": 5.12, "highest_NQR_line_MHz": 1.38}, "Se1": {"Vzz_1e21_V_per_m2": 14.1, "asymmetry": 0.42}, "Se2": {"Vzz_1e21_V_per_m2": 13.3, "asymmetry": 0.13}, "Se3": {"Vzz_1e21_V_per_m2": 59.9, "asymmetry": 0.01}, "Se4": {"Vzz_1e21_V_per_m2": 60.2, "asymmetry": 0.01}, "Se5": {"Vzz_1e21_V_per_m2": 12.3, "asymmetry": 0.72}, "Se6": {"Vzz_1e21_V_per_m2": 12.7, "asymmetry": 0.93}, "Se7": {"Vzz_1e21_V_per_m2": 12.7, "asymmetry": 0.14}, "Se8": {"Vzz_1e21_V_per_m2": 12.2, "asymmetry": 0.18}}}, "ground_state": {"method": "r²SCAN+rVV10", "program": "dft", "energy_above_hull_meV_per_atom": 0, "magnetic_order": "none"}, "notes_on_the_results": {"notes": ["By Löwdin's projections, Al1's p orbital along the axis of Vzz holds 0.60 electrons, and the two across it 0.55 each on average; Al2's p orbital along the axis of Vzz holds 0.55 electrons, and the two across it 0.59 each on average. These counts move charge from anions to cations, so they compare only between sites with like neighbours, and to about 0.03 electron. In our tests an imbalance of under 0.2 electron followed the gradient poorly.", "Where the asymmetry is near 1, Vzz's sign and axis say little."]}, "run_times": {"this_property": ["r²SCAN+rVV10 single point with electric field gradients (56 atoms, 24 k-points): 80 s on 16 vCPUs (Intel Xeon).", "r²SCAN+rVV10 single point (56 atoms, 24 k-points): 4.4 min on 16 vCPUs (Intel Xeon).", "Together these used 92 vCPU-minutes."]}}